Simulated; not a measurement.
{"formula": "LuYO3", "space_group": "Pnma", "property": "electronic permittivity and Born charges", "method": {"name": "HSE06 perturbation theory, with the ions held, on the structure from r²SCAN", "program": "dft", "known_error": "In our tests of HSE06 on 19 crystals without moments, the electronic permittivity was typically 2% from the measured one, and at worst 35% too low."}, "notes": ["The indices and the reflectance, at normal incidence, hold well below the gap and above the vibrations, and the polarisability is by Clausius and Mossotti's relation. A single permittivity is a mean over directions, and the single index and the reflectance follow from the mean electronic permittivity. The principal indices are listed lowest first, and the birefringence is their spread.", "Tensors have x along a and y in the plane of a and b, and a Born tensor is that of the atom at its site's listed position, with a row for each direction of the field. An element's sites are numbered in the structure's order.", "The remaining notes are on the crystal's structure and ground state.", "The gap in r²SCAN is typically 20 to 30% too narrow, by our tests."], "caution": "Some of these results are doubtful; see the notes after them.", "structure": {"cell": {"a": 5.854, "b": 8.254, "c": 5.576}, "sites": [["Lu", "4a", 0, 0, 0], ["Y", "4c", 0.0571, 0.25, 0.4789], ["O", "4c", 0.4251, 0.25, 0.6464], ["O", "8d", 0.1904, 0.578, 0.6867]], "relaxed_in": "r²SCAN", "starting_structure": "a calculated one from the Alexandria database"}, "values": {"electronic_permittivity": 3.9, "refractive_index": 1.98, "principal_refractive_indices": [1.944, 1.989, 1.992], "birefringence": 0.049, "reflectance_below_the_gap": 0.107, "electronic_polarisability_Å3_per_formula_unit": 7.9, "electronic_permittivity_tensor": [[3.95, 0, 0], [0, 3.78, 0], [0, 0, 3.97]], "born_charges_e": [{"site": "Lu", "mean": 3.75, "tensor": [[3.81, -0.08, 0.15], [-0.1, 3.64, 0.16], [0.12, 0.2, 3.79]]}, {"site": "Y", "mean": 3.76, "tensor": [[3.96, 0, 0.13], [0, 3.39, 0], [0.24, 0, 3.94]]}, {"site": "O1", "mean": -2.5, "tensor": [[-2.19, 0, -0.44], [0, -2.69, 0], [-0.44, 0, -2.64]]}, {"site": "O2", "mean": -2.5, "tensor": [[-2.79, 0.27, 0.29], [0.27, -2.17, 0.11], [0.28, 0.08, -2.54]]}]}, "ground_state": {"method": "r²SCAN", "program": "dft", "energy_above_hull_meV_per_atom": 74, "magnetic_order": "none"}, "notes_on_the_results": {"notes": ["The structure's stability wasn't tested in HSE06. In r²SCAN a vibration at Γ is imaginary, at 60i cm⁻¹.", "The remaining notes are on the crystal's structure and ground state.", "Another structure of this formula, one built by analogy with a form of TmYO₃, in space group C2, lies 72 meV per atom below the crystal."]}, "run_times": {"this_property": ["HSE06 single point (20 atoms, 12 k-points): 15 s on 16 vCPUs (Intel Xeon).", "HSE06 DFPT permittivity and Born charges with their ground state (20 atoms, 12 k-points, further k-points of its own for the field's response): 1.7 min on 16 vCPUs (Intel Xeon).", "Together these used 31 vCPU-minutes."]}}